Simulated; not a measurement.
{"formula": "Ca2Au7Ga", "space_group": "P-4m2", "property": "relaxed structure and formation energy", "method": {"name": "r²SCAN", "program": "dft", "known_error": "On alloys and other crystals with few anions or none in our tests, it missed measured formation enthalpies by 0.05 eV per atom and volumes by 1.5% on average. Its competing phases and elements may have used any of our builds. Put on one zero, their energies agreed within 0.13 meV per atom in nine of ten, but about one magnetic run in fifty ended in another state."}, "notes": ["A learned potential took the relaxation's first steps, and DFT finished it. No distortion of lower symmetry was looked for, except any that an order of spins or orbitals brings, so the crystal may be unstable against one.", "The values with spin–orbit coupling rest on a further run, with no atom moved. All the others leave it out.", "The hull is built from a list of measured and predicted phases of these elements, in the same method. Most of those were relaxed by a learned potential and then loosely by DFT, which in a few left the potential's cell as it was.", "In our tests the cohesive energies of 22 transition metals missed by 0.4 eV per atom on average, and a compound carries its elements' errors in proportion.", "The states at the Fermi level are averaged over about 0.1 eV.", "A label such as Au1 counts that element's sites, in the structure's order.", "The formation energy is relative to fcc Ca, fcc Au and α-Ga.", "Our list of phases has no other structure of this formula, so none was compared."], "structure": {"cell": {"a": 3.972, "c": 13.284}, "sites": [["Ca", "2g", 0, 0.5, 0.2485], ["Au", "1a", 0, 0, 0], ["Au", "1b", 0.5, 0.5, 0], ["Au", "1c", 0.5, 0.5, 0.5], ["Au", "2g", 0, 0.5, 0.6457], ["Au", "2g", 0, 0.5, 0.8478], ["Ga", "1d", 0, 0, 0.5]], "relaxed_in": "r²SCAN", "before_relaxation": {"source": "a calculated one from the Alexandria database", "space_group": "P-4m2", "cell": {"a": 3.996, "c": 13.559}, "sites": [["Ca", "2g", 0, 0.5, 0.2457], ["Au", "1a", 0, 0, 0], ["Au", "1b", 0.5, 0.5, 0], ["Au", "1c", 0.5, 0.5, 0.5], ["Au", "2g", 0, 0.5, 0.6469], ["Au", "2g", 0, 0.5, 0.8477], ["Ga", "1d", 0, 0, 0.5]]}}, "values": {"formation_energy_eV_per_atom": -0.492, "energy_above_hull_meV_per_atom": 75, "cohesive_energy_eV_per_atom": 3.59, "band_gap_eV": 0.0, "states_at_fermi_level_per_eV_per_atom": 0.28, "unenhanced_sommerfeld_coefficient_mJ_per_K2_per_mol_of_atoms": 0.66, "density_g_per_cm3": 12.11, "volume_Å3_per_atom": 20.96, "magnetic_order": "none", "formation_energy_with_spin_orbit_eV_per_atom": -0.498, "band_gap_with_spin_orbit_eV": 0.0, "states_at_fermi_level_with_spin_orbit_per_eV_per_atom": 0.29, "dimensions_of_bonding": 3, "is_polar": false, "nearest_neighbours_Å": {"Au–Au": 2.68, "Au–Ga": 2.77, "Ca–Au": 3.09}, "neighbours": {"Ca": "8 Au (4 at 3.09 and 4 at 3.14 Å) [distorted cube]", "Au1 and Au2": "8 Au at 2.81 to 2.83 Å", "Au3": "4 Au at 2.77 Å and 4 Ga at 2.81 Å", "Au4": "3 Au (1 at 2.68 and 2 at 2.77 Å), 2 Ga at 2.77 Å and 4 Ca at 3.14 Å", "Au5": "5 Au (1 at 2.68 and 4 at 2.83 Å) and 4 Ca at 3.09 Å", "Ga": "8 Au (4 at 2.77 and 4 at 2.81 Å)"}, "shortest_distances_of_other_pairs_Å": {"Ca–Ga": 3.89, "Ca–Ca": 3.97, "Ga–Ga": 3.97}, "lowest_mixture_of_other_formulas": [{"formula": "CaAu3Ga", "space_group": "Pa-3", "share_of_atoms": 0.5, "formation_energy_eV_per_atom": -0.614, "structure_is_from": "the Materials Project"}, {"formula": "Ca2Au7", "space_group": "Cmcm", "share_of_atoms": 0.36, "formation_energy_eV_per_atom": -0.571, "structure_is_by_analogy": true}, {"formula": "CaAu6", "space_group": "C2/c", "share_of_atoms": 0.14, "formation_energy_eV_per_atom": -0.388, "structure_is_from": "OQMD"}], "energy_above_that_mixture_meV_per_atom": 75}, "notes_on_the_results": {"notes": ["No lower state came from starting with parallel spins."]}, "run_times": {"relaxation_and_ground_state": ["The learned potential PET-MAD, first guess at the structure, which DFT may not use (10 atoms): 15 s on 4 vCPUs (AMD EPYC).", "r²SCAN single point, 5 runs (10 atoms): from 17 s (243 k-points, light settings) to 43 s (243 k-points, spin-polarised, light settings) on 4 vCPUs (Intel Xeon), summing to 2.6 min.", "r²SCAN relaxation (10 atoms, 196 k-points, 4 steps): 6 s on 16 vCPUs (AMD EPYC).", "r²SCAN single point with band energies (10 atoms, 196 k-points, bands at 123 k-points): 27 s on 16 vCPUs (Intel Xeon).", "r²SCAN single point with density of states (10 atoms, 150 k-points, 1,200-point k-mesh for the density of states): 20 s on 16 vCPUs (Intel Xeon).", "r²SCAN+SOC single point with density of states (10 atoms, 150 k-points, 1,200-point k-mesh for the density of states): 46 s on 16 vCPUs (AMD EPYC).", "Together these used 38 vCPU-minutes."]}}